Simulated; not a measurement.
{"subject": "Diffusion of one Ir adatom on W(110) under 1.5% of biaxial compression", "series": ["Adatoms on W(110) under 1.5% of biaxial compression, in which the adatom changes", "Ir adatoms on W(110), under strain, in which the biaxial strain changes"], "substrate": "The cell has W₆₄ and one adatom, in 10.79 × 10.79 Å at 109°, and is 22.2 Å high. It was cut from the bcc crystal (a = 3.162 Å in r²SCAN+rVV10), with close-packed rows along x, and its lowest 32 atoms are held. The clean slab was relaxed in each semilocal method, also from one random shake, which found nothing lower by over 0.02 eV. No other reconstruction was tried, whatever the real face does.", "method": {"r²SCAN+rVV10": "Plane-wave PAW in the DFT code, with a cutoff of 570 eV (the middle of a smooth one), 3 × 3 k-points centred on Γ, Gaussian smearing of 0.15 eV extrapolated to zero, and a dipole correction. Sites and saddles were run without spin, unless a test of each found a lower magnetic state. Each site and saddle is converged to 0.03 eV/Å on DFT's own forces, and each saddle's DFT curvature along its path is negative or nearly zero, unless a doubt says otherwise. Forces had an SCF tolerance of 1e-6 eV an atom, which is looser than the default. Each energy had the default, and the program's search for lower electronic states.", "PBEsol": "Converged in the same way at its own lattice constant (-0.2%), with a cutoff of 420 eV. Its points began at r²SCAN+rVV10's, and it had no search of its own for other sites or paths.", "RPBE": "Converged in the same way at its own lattice constant (+1.1%), with a cutoff of 420 eV. Its points began at r²SCAN+rVV10's, and it had no search of its own for other sites or paths.", "search": "The learned potential PET-MAD-S v1.6.0 and then PET-OMAD-S v1.0.0, corrected to this case's 10 r²SCAN+rVV10 points, proposed the structures. From 6 unlike places it found 1 site and traced 2 paths between sites, and 2 exchanges with one surface atom, of which DFT followed the lowest if it came within about 0.6 eV of the hops. Every energy here is DFT's, but which sites a saddle joins, and the stability of each point in other directions, rest on that corrected potential. An exchange that DFT didn't follow can still end far below the adatom's lowest site.", "left_out": "The energies have no zero-point or thermal part, and no spin–orbit coupling. The cell is neutral, and the surface has no defects but those named."}, "known_errors": ["No measurement on a strained, capped, alloyed or partly covered metal was compared. Against 87 measured barriers on flat faces, mostly of metals, r²SCAN+rVV10's median error is 26% (0.08 eV), more often too high than too low, which misses our mark of 20%. Between cases that share an adatom or a substrate and differ by over 0.1 eV, it has the right order in 169 of 186 pairs, with a mean error of 47% of the mean difference. The measurements have errors too, and those of different laboratories sometimes differ severalfold. On the 67 that all three have, the median errors are 25% in r²SCAN+rVV10, 26% in PBEsol and 19% in RPBE.", "Against 26 measured adsorption energies of metal atoms, nearly all on metals, r²SCAN+rVV10's median error is 26% (0.53 eV; always guessing the measured median gives 15%), and it binds too strongly in 21. That misses our mark of 10%.", "A harder search from other starts, begun on another potential, was made for 24 random cases of this sort. It changed none of 31 barriers by over 0.03 eV, and 2 more had a value in only one of the searches. Rearranged structures are only met by chance, and it met one over 0.1 eV below the usual search's lowest in 1 of those cases. In one its lowest site was 1.6 eV (20%) higher.", "In 15 random cases on flat metals, two more layers with a finer k-mesh and more vacuum changed barriers by a mean of 0.01 eV (2% of their mean size) and at most 0.03 eV, and adsorption energies by a mean of 0.04 eV (1% or less of their mean size) and at most 0.14 eV. In 1 case the larger cell gave no barrier. In one more the two cells' lowest sites were unlike structures, 2.8 eV apart.", "In 11 random cases on flat metals, a wider cell changed barriers by a mean of 0.01 eV (3% of their mean size) and at most 0.07 eV, and adsorption energies by a mean of 0.04 eV (1% of their mean size) and at most 0.11 eV. In one more the two cells' lowest sites were unlike structures, 1.1 eV apart."], "meanings": "An adsorption energy is from the clean slab and the free atom, and is negative where the atom binds. A barrier for hopping is the highest saddle on the lowest route that was found from the adatom's lowest site to a copy of it, less that site's energy. A structure counts as rearranged, and not as a site, if an atom of the slab has left its place, or if the adatom lies over 2 Å below where it would touch the slab from above (by covalent radii).", "energies_eV": {"barrier for hopping, in the easiest direction": {"r²SCAN+rVV10": 0.96, "PBEsol": 0.933, "RPBE": 0.858}, "adsorption energy": {"r²SCAN+rVV10": -7.818, "PBEsol": -8.465, "RPBE": -7.044}}, "agreement_between_methods": ["The barrier for hopping spans 0.102 eV among these 3 methods, or 11% of their mean size.", "The adsorption energy spans 1.421 eV among these 3 methods, or 18% of their mean size.", "They agree on the sign of each energy that more than one of them gives."], "rates_per_second": {"about": "At 25, 100, 250 and 400 °C, for crossing one copy of that saddle from the site that its barrier counts from, by transition-state theory with no tunnelling or recrossing. Every method takes r²SCAN+rVV10's prefactors, which treat the adatom alone, on a held slab, as a quantum harmonic oscillator. The prefactors haven't been checked against measurements, and an error of 0.1 eV in a barrier changes a rate 49-fold at 25 °C and 5.6-fold at 400 °C.", "hopping, in the easiest direction": {"prefactor": "1.2e12, 1.2e12, 1.2e12, 1.2e12 (from vibrations of 1.2, 3.1 and 5.3 THz at the site, and 3.1 and 5.5 THz across the saddle)", "r²SCAN+rVV10": "6.9e-5, 1.3e-1, 6.6e2, 7.6e4", "PBEsol": "2.0e-4, 2.9e-1, 1.2e3, 1.2e5", "RPBE": "3.7e-3, 3.0e0, 6.4e3, 4.4e5", "fastest_over_slowest": "53, 24, 9.6, 5.8"}}, "routes_in_r²SCAN+rVV10": {"barrier for hopping, in the easiest direction": "Routes of this height span the whole plane. On the corrected potential one of them has 1 move, of 2.7 Å, and advances by (-2.7, 0.0) Å."}, "sites_and_saddles_in_r²SCAN+rVV10": {"lowest site": {"place": "a long bridge (the lattice's own site)", "nearest_neighbours_A": "2 W at 2.44, 2 W at 2.81", "height_over_the_clean_slab's_outermost_atom_A": 1.85, "most_displaced_atom_of_the_slab": "W, by 0.08 Å", "adatom's_Bader_charge_e": -0.87, "adatom's_Hirshfeld_moment_muB": 0.0, "change_in_the_work_function_eV": -0.32, "atoms_around_the_adatom_A": "Ir 0.00 0.00 0.00; W 0.94 1.33 -1.81; W -0.94 -1.33 -1.81; W -1.77 1.26 -1.78; W 1.78 -1.26 -1.78; W 0.00 0.00 -4.02"}, "saddle of the hop": {"energy_over_the_lowest_site_eV": 0.96, "place": "a short bridge", "nearest_neighbours_A": "2 W at 2.38", "height_over_the_clean_slab's_outermost_atom_A": 1.91, "most_displaced_atom_of_the_slab": "W, by 0.09 Å", "adatom's_Bader_charge_e": -0.81, "adatom's_Hirshfeld_moment_muB": 0.0, "change_in_the_work_function_eV": -0.27, "adatom's_rough_share_of_the_motion_along_the_path": 0.93, "atoms_around_the_adatom_A": "Ir 0.00 0.00 0.00; W -0.47 1.36 -1.90; W 0.47 -1.36 -1.90; W 2.24 1.26 -1.85; W -2.24 -1.26 -1.85; W -3.15 1.29 -1.89; W 3.16 -1.29 -1.89"}}, "clean_surface": {"work_function_eV": {"r²SCAN+rVV10": 5.06, "PBEsol": 4.96, "RPBE": 4.74}, "top_layer's_d_band_centre_from_the_Fermi_level_eV": {"r²SCAN+rVV10": {"W": -0.02}}}, "free_atom": {"moment_muB": {"r²SCAN+rVV10": 3.0, "PBEsol": 3.0, "RPBE": 3.0}}, "run_times": ["r²SCAN+rVV10 relaxation of a bulk metal in the DFT code (1 atoms): 9 s on 8 vCPUs (AMD EPYC).", "r²SCAN+rVV10 relaxation of a clean slab (64 atoms): 350 s on 16 vCPUs (AMD EPYC).", "search for sites and paths on the learned potential PET-MAD-S v1.6.0 (65 atoms): 150 s on 8 vCPUs (Intel Xeon).", "r²SCAN+rVV10 single points that steer the search in the DFT code, 2 runs (65 atoms): 286 to 814 s each on 16 vCPUs (AMD EPYC, Intel Xeon).", "search for sites and paths on the learned potential PET-OMAD-S v1.0.0, corrected to the DFT points so far, 2 runs (65 atoms): 131 to 164 s each on 8 vCPUs (AMD EPYC).", "r²SCAN+rVV10 points that settle a minimum, and its search for lower states, in the DFT code (65 atoms): 996 s on 16 vCPUs (Intel Xeon).", "r²SCAN+rVV10 points that settle a saddle, and its search for lower states, in the DFT code (65 atoms): 696 s on 16 vCPUs (AMD EPYC).", "r²SCAN+rVV10 single point of a clean slab, with the search for lower states, in the DFT code (64 atoms): 1,262 s on 16 vCPUs (AMD EPYC 9755).", "r²SCAN+rVV10 states of a free atom in the DFT code (1 atoms): 242 s on 8 vCPUs (AMD EPYC).", "r²SCAN+rVV10 single points for the adatom's vibrations in the DFT code, 2 runs (65 atoms): 666 to 1,302 s each on 16 vCPUs (AMD EPYC 9755, Intel Xeon).", "PBEsol relaxation of a bulk metal in the DFT code (1 atoms): 8 s on 8 vCPUs (AMD EPYC).", "PBEsol relaxation of a clean slab, 2 runs (64 atoms): 19 to 473 s each on 16 vCPUs (AMD EPYC, AMD EPYC 9755).", "PBEsol single point of a clean slab, with the search for lower states, in the DFT code (64 atoms): 272 s on 16 vCPUs (Intel Xeon 6975P-C).", "PBEsol states of a free atom in the DFT code (1 atoms): 30 s on 8 vCPUs (AMD EPYC).", "PBEsol points that settle a minimum, and its search for lower states, in the DFT code (65 atoms): 217 s on 16 vCPUs (AMD EPYC).", "PBEsol points that settle a saddle, and its search for lower states, in the DFT code (65 atoms): 479 s on 16 vCPUs (Intel Xeon).", "RPBE relaxation of a bulk metal in the DFT code (1 atoms): 7 s on 8 vCPUs (AMD EPYC).", "RPBE relaxation of a clean slab, 2 runs (64 atoms): 35 to 199 s each on 16 vCPUs (AMD EPYC, Intel Xeon 6975P-C).", "RPBE single point of a clean slab, with the search for lower states, in the DFT code (64 atoms): 560 s on 16 vCPUs (Intel Xeon).", "RPBE states of a free atom in the DFT code (1 atoms): 49 s on 8 vCPUs (AMD EPYC).", "RPBE points that settle a minimum, and its search for lower states, in the DFT code (65 atoms): 487 s on 16 vCPUs (Intel Xeon).", "RPBE points that settle a saddle, and its search for lower states, in the DFT code (65 atoms): 741 s on 16 vCPUs (Intel Xeon)."]}